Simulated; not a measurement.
{"formula": "PaInBi2", "space_group": "P4/mmm", "property": "magnetic ground state among collinear orders", "method": {"name": "r²SCAN+rVV10", "program": "dft", "known_error": "On compounds of Ce, Yb and the actinides in our tests, it told rightly whether a magnet has a net moment or is an antiferromagnet in 29 of 41, and gave moments to 30 of 43 that have no magnetic order. Its competing phases and elements may have used any of our builds. Put on one zero, their energies agreed within 0.13 meV per atom in nine of ten, but about one magnetic run in fifty ended in another state."}, "notes": ["The moments are spins alone, and a site's is that within a sphere whose radius is about 0.4 of its atom's shortest bond.", "The values with spin–orbit coupling rest on a further run, with no atom moved and the spins started along c. All the others leave it out.", "Few compounds of Pa have been made, so a missing competing phase is likelier than usual.", "A partly filled 5f shell has several states in r²SCAN, and a calculation can end in one that is up to 0.1 eV per atom above the lowest, with another gap and another ranking of the magnetic orders. In our tests, r²SCAN's volumes for metals with moments on uranium, plutonium or americium ran from 6% too small to 15% too large.", "DFT can miss strong correlation in the 5f bands of protactinium, so the real states at the Fermi level may be quite different.", "r²SCAN+rVV10 can give a metal moments that are too large, or that the real one lacks, and can choose the wrong order."], "caution": "Some of these results are doubtful; see the notes after them.", "values": {"magnetic_order": "antiferromagnetic", "kind_of_order_is_decided_in_this_method": true, "net_moment_μB_per_formula_unit": 0.0, "site_moments_μB": {"Pa": [0.98, -0.98]}, "with_spin_orbit": {"sizes_of_spin_moments_μB": {"Pa": 0.77}}, "without_it_on_the_same_k_points": {"sizes_of_spin_moments_μB": {"Pa": 0.98}}, "list_of_orders": [{"order": "the ground state's order (spins opposed in none of the Pa–Pa pairs at 4.12 Å and all at 5.13 Å)", "energy_meV_per_magnetic_atom": -19.7}, {"order": "spins opposed in none of the Pa–Pa pairs at 4.12 Å and 3/4 at 5.13 Å", "energy_meV_per_magnetic_atom": -17.5}, {"order": "spins opposed in none of the Pa–Pa pairs at 4.12 Å and half at 5.13 Å", "energy_meV_per_magnetic_atom": -15.3}, {"order": "parallel spins", "energy_meV_per_magnetic_atom": 0}, {"order": "spins opposed in all of the Pa–Pa pairs at 4.12 Å and none at 5.13 Å", "energy_meV_per_magnetic_atom": 70}]}, "structure": {"cell": {"a": 5.109, "c": 4.152}, "sites": [["Pa", "1a", 0, 0, 0], ["In", "1c", 0.5, 0.5, 0], ["Bi", "2e", 0, 0.5, 0.5]], "relaxed_in": "r²SCAN+rVV10", "starting_structure": "a calculated one from the Open Quantum Materials Database"}, "ground_state": {"method": "r²SCAN+rVV10", "program": "dft", "energy_above_hull_meV_per_atom": 23}, "notes_on_the_results": {"notes": ["By their coarse meshes of k-points, the list's energies can be several meV off.", "The moments on protactinium are the spins alone, without the orbital moment, which opposes the spin and is usually as large or larger. The real moments on protactinium, and their order, may be quite different, and in many such metals they vanish.", "Spins are parallel out to 4.15 Å, and opposed in all of the Pa–Pa pairs at 5.11 Å and in all at 6.58 Å. The spins form alternating (110) layers, 3.6 Å apart.", "This is the lowest state found from eight collinear starts. The list's distances and energies, per Pa, are from rougher runs with fewer k-points, on the structure relaxed from parallel spins. With the two compared states relaxed and with the full k-points, this state lies 16.4 meV per Pa below parallel spins. The list leaves out further states, from +74 up."]}}